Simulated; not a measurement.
{"formula": "BaGe4O9", "space_group": "P321", "property": "refractive index and optical absorption", "method": {"name": "r²SCAN by independent particles, moved to HSE06's gap, without excitons, local fields, phonons or spin–orbit coupling", "program": "dft", "known_error": "In our tests on 54 crystals with direct gaps over 1.2 eV, it missed the refractive index measured below the gap by 3% on average, while Abbe numbers were about a quarter too high, and absorption near the edge was often only half the measured."}, "notes": ["The remaining notes are on the crystal's structure and ground state.", "The gap in r²SCAN is typically 20 to 30% too narrow, by our tests."], "values": {"refractive_index_at_long_wavelengths": 1.76, "electronic_permittivity": 3.1, "refractive_index_at_589_nm": 1.78, "birefringence_at_long_wavelengths": 0.009, "birefringence_at_589_nm": 0.008, "abbe_number": 52, "onset_of_direct_absorption_at_1_per_μm_eV": 5.44, "onset_above_band_gap_eV": 0.24, "onset_of_direct_absorption_at_10_per_μm_eV": 6.25, "direct_absorption_at_589_nm_per_μm": 0, "efficiency_of_an_ideal_solar_cell_0.5_μm_thick_by_direct_absorption_percent": 0.0}, "measured": ["Measured: refractive index 1.783 (at 589 nm, along c, polarizing microscope).", "Measured: refractive index 1.797 (at 589 nm, in the basal plane, polarizing microscope)."], "structure": {"cell": {"a": 11.649, "c": 4.755}, "sites": [["Ba", "3e", 0.332, 0, 0], ["Ge", "1a", 0, 0, 0], ["Ge", "2d", "1/3", "2/3", 0.1011], ["Ge", "3f", 0.821, 0, 0.5], ["Ge", "6g", 0.1498, 0.6625, 0.5916], ["O", "3f", 0.5179, 0, 0.5], ["O", "6g", 0.0636, 0.1519, 0.2352], ["O", "6g", 0.1115, 0.7868, 0.6916], ["O", "6g", 0.182, 0.5885, 0.8753], ["O", "6g", 0.2501, 0.5137, 0.3256]], "relaxed_in": "r²SCAN", "starting_structure": "a calculated one from the Materials Project"}, "ground_state": {"method": "r²SCAN", "program": "dft", "energy_above_hull_meV_per_atom": 0, "magnetic_order": "none"}, "notes_on_the_results": {"notes": ["Every transition is moved up by 1.16 eV, which makes the least direct gap 5.20 eV, as in HSE06. That is also its band gap.", "The transition across r²SCAN's least direct gap, at Γ, is weak: its Kane energy 2|p|²/m is 0.18 eV, as a mean over polarisations (0.00 across c and 0.55 along c). The first transition at that point whose mean Kane energy is 1 eV or more lies 0.47 eV higher.", "Some polarisation reaches 1 per μm at 5.27 eV, and at 5.58 eV all of them do, a spread of 0.31 eV. By axis, it is first reached at 5.58 eV across c and 5.27 eV along c.", "Up to 12 eV, the mean ε₂, smoothed, has peaks of 2.6 at 8.9 eV and 3.7 at 11.3 eV.", "The onsets share the error of HSE06's gap. In our tests on crystals other than halides to which it gave 4 to 6 eV, HSE06 missed 14 measured band gaps by 0.4 eV on average, nearly always too narrow, and 28 edges of absorption by as much, either way.", "The remaining notes are on the crystal's structure and ground state.", "The crystal's relaxation began in space group P3 with 42 atoms in the primitive cell, and ended within 0.03 Å of the higher symmetry of space group P321."]}, "run_times": {"this_property": ["HSE06 single point with band energies (42 atoms, 16 k-points, bands at 2 k-points): 2.1 min on 16 vCPUs (AMD EPYC).", "r²SCAN single point with independent-particle optics, 2 runs (42 atoms, 36 k-points): 23 s (1 k-point for the optics, 86 empty bands) and 11 min (137 empty bands) on 16 vCPUs (AMD EPYC).", "Together these used 3.6 vCPU-hours."]}}